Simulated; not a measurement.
{"formula": "SrCu(HF2)F4", "space_group": "P-1", "property": "spin–orbit splittings at the band edges", "method": {"name": "r²SCAN with spin–orbit coupling", "program": "dft", "known_error": "In our tests on 11 semiconductors with no atom heavier than tellurium, r²SCAN's split-off energies were typically 5% under the measured ones (in Carrier and Wei, arXiv:cond-mat/0403409), while its gaps are usually too narrow, and its spin splittings have had only one test against measurement (Sakano et al., arXiv:1205.3005)."}, "notes": ["The bands, and so the gap, were made self-consistent with spin–orbit coupling, with no atom moved.", "The crystal has an inversion, which with time reversal keeps every level twofold, so no band's spins are split.", "Coordinates of k are in the reciprocal axes of the conventional cell.", "The remaining notes are on the crystal's structure and ground state.", "In our tests on oxides and fluorides of Cu or Ag that is beyond divalent, the gap in r²SCAN was typically 45 to 65% narrower than HSE06's, which may itself be too wide."], "values": {"r²SCAN_gap_without_the_coupling_eV": 1.85, "r²SCAN_gap_with_the_coupling_eV": 1.84, "valence_top_at": "zone-boundary point k = (0, 0.5, −0.5)", "conduction_bottom_at": "near k = (0.29, 0.29, 0.21)", "valence_spin_splitting_meV": 0, "valence_spin_splitting_coefficient_α_eV_Å": 0, "conduction_spin_splitting_meV": 0, "conduction_spin_splitting_coefficient_α_eV_Å": 0}, "structure": {"cell": {"a": 4.344, "b": 4.887, "c": 5.69, "alpha": 96.74, "beta": 112.47, "gamma": 89.71}, "sites": [["Sr", "1a", 0, 0, 0], ["Cu", "1g", 0, 0.5, 0.5], ["H", "1e", 0.5, 0.5, 0], ["F", "2i", 0.1184, 0.6111, 0.2634], ["F", "2i", 0.1951, 0.1914, 0.4686], ["F", "2i", 0.4595, 0.7137, 0.9321]], "relaxed_in": "r²SCAN", "starting_structure": "a calculated one from the Alexandria database"}, "ground_state": {"method": "r²SCAN", "program": "dft", "energy_above_hull_meV_per_atom": 39, "magnetic_order": "none"}, "notes_on_the_results": {"notes": ["Without the coupling, neither edge is a threefold level that lies clear of the other bands, so no split-off energy is given."]}, "run_times": {"this_property": ["r²SCAN+SOC single point with band energies (9 atoms, 96 k-points, with a search for the band edges over many further k-points): 15 s on 16 vCPUs (Intel Xeon)."]}}